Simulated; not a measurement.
{"formula": "PdAu2Zn8", "space_group": "Imm2", "property": "optical response and colour of a metal", "method": {"name": "r²SCAN", "program": "dft", "known_error": "In our tests on 21 metals, its reflectance near 633 nm missed the measured one by 4 percentage points in the median, but by 19 to 28 in copper, TiN and AuAl₂, and in an earlier test by 38 in VN."}, "notes": ["The spectrum is that of independent particles, without local fields or spin–orbit coupling. The free electrons' damping isn't calculated, but taken as 0.1 eV. The transitions between bands are smeared by 0.1 eV, and their lifetimes, which would smooth peaks and dips, are left out.", "A reflectance is a flat surface's at normal incidence, and the colour is that of its mirror reflection in daylight. They and ε are means over polarisations. The film is free-standing and has that mean ε, and the sunlight is AM1.5G. The sphere is far smaller than the wavelength, and a value for a range is a mean over photon energy.", "The lowest plasmon is taken as the first energy at which ε₁ rises through zero with an ε₂ under 2, or under 5 if that zero is sharp. The strongest peak of energy loss can lie far higher. Over 8 eV ε₁ often grazes zero, so the plasmon can be many eV wide, and another zero could have counted. Its energy hasn't been tested against measurement."], "values": {"unscreened_plasma_energy_of_free_electrons_eV": 6.51, "least_unscreened_plasma_energy_over_polarisations_eV": 5.34, "polarisation_of_plasmon_and_onset": "along a", "lowest_plasmon_eV": 12.45, "interband_onset_eV": null, "reflectance_percent": {"450 nm": 70, "550 nm": 69, "633 nm": 70, "650 nm": 70}, "permittivity_at_633_nm": {"ε1": -15, "ε2": 23}, "interband_ε2": {"0.5 eV": 170, "0.75 eV": 68, "1 eV": 35, "1.25 eV": 24, "1.5 eV": 22, "2 eV": 22, "3 eV": 11, "5 eV": 3.8}, "plasmonic_quality_−ε1/ε2_at_633_nm": 0.64, "colour_CIELAB": {"L*": 87, "a*": 1, "b*": 0, "C*": 1}, "sunlight_absorbed_by_an_opaque_piece_percent": 24, "daylight_through_a_10_nm_film_percent": 18, "width_of_hyperbolic_range_eV": 0.0, "absorption_of_a_small_sphere_in_water_um2_per_um3": {"400 to 700 nm": 13, "700 to 1350 nm": 3.2}, "mean_interband_ε2_from_800_to_2500_nm": 51}, "structure": {"cell": {"a": 4.187, "b": 12.259, "c": 6.51}, "sites": [["Pd", "2a", 0, 0, 0], ["Au", "4d", 0, 0.3519, 0.0535], ["Zn", "2a", 0, 0, 0.5819], ["Zn", "2b", 0, 0.5, 0.7721], ["Zn", "4d", 0, 0.16, 0.2689], ["Zn", "4d", 0, 0.1916, 0.7827], ["Zn", "4d", 0, 0.3745, 0.4656]], "relaxed_in": "r²SCAN", "starting_structure": "a calculated one from the Alexandria database"}, "ground_state": {"method": "r²SCAN", "program": "dft", "energy_above_hull_meV_per_atom": 54, "magnetic_order": "none"}, "notes_on_the_results": {"notes": ["The free electrons' plasma energy is 6.51 eV (7.6 along a, 5.3 along b and 6.4 along c). The plasmon is given for light polarised along a, where the crystal conducts best. With the transitions between bands, the lowest plasmon lies at 12.45 eV, where that polarisation's ε₁ rises through zero and ε₂, with the free electrons' part, is 1.4.", "For light polarised along a, the ε₂ of the transitions between bands is already over 1 at 0.3 eV, the lowest energy that is looked at, so no onset is given. A clear window, in which it stays under 1 just above the plasmon, is looked for only where the plasmon lies under 5 eV.", "At 633 nm, depending on the polarisation, it reflects 71% along a, 72% along b and 68% along c, a contrast of 4 points.", "The absorption of a small sphere of it in water has no strong, clear peak between 0.5 and 5 eV, but rises to 137 μm² per μm³ by 5 eV. The sphere's plasmon needs ε₁ near −3.5 and a small ε₂.", "The remaining notes are on the crystal's structure and ground state.", "The crystal's relaxation began in space group C2 with 11 atoms in the primitive cell, and ended within 0.03 Å of the higher symmetry of space group Imm2."]}, "run_times": {"this_property": ["r²SCAN single point with independent-particle optics (11 atoms, 384 k-points, 134 bands, k·p interpolation between the k-points): 74 s on 16 vCPUs (AMD EPYC)."]}}